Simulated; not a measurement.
{"formula": "Na2WO4", "space_group": "Fd-3m", "property": "relaxed structure and ground state", "method": {"name": "rVV10", "program": "VASP 6.6.1", "in_general": "The crystal is relaxed with density functional theory in VASP, a plane-wave PAW code, using rVV10, a nonlocal van der Waals functional, with spin. DFT starts from a learned potential's guess (PET-MAD or PET-OMat) where that lies near the starting structure, and from the starting structure too where the guess goes far. A few collinear magnetic orders are tried wherever a moment survives, and the relaxation keeps the starting symmetry unless such an order lowers it. All this is at 0 K, for perfectly ordered crystals, without zero-point energy, spin–orbit coupling or a Hubbard U. VASP gives the energies, forces and stresses, and our own optimiser moves the atoms and the cell, with the stress corrected for the finite cutoff."}, "values": {"volume_Å3_per_atom": 13.65, "density_g_per_cm3": 5.1, "formation_energy_eV_per_atom": -2.333, "band_gap_eV": 4.77, "least_direct_gap_eV": 4.77, "magnetic_order": "none"}, "structure": {"origin_choice": 2, "cell": {"a": 9.144}, "sites": [["Na", "16c", 0, 0, 0], ["W", "8b", 0.375, 0.375, 0.375], ["O", "32e", 0.2607, 0.2607, 0.2607]], "relaxed_in": "rVV10", "starting_structure": "a measured one from the Crystallography Open Database", "before_relaxation": {"space_group": "Fd-3m", "origin_choice": 2, "cell": {"a": 9.13}, "sites": [["Na", "16c", 0, 0, 0], ["W", "8b", 0.375, 0.375, 0.375], ["O", "32e", 0.2622, 0.2622, 0.2622]]}}, "measured": ["Measured at 298 K: a = 9.130 Å (Fortes, Acta Crystallographica E, 2015; COD 2240656). The relaxed volume is 0.5% larger. In the measured cell, the relaxed fractional coordinates put every atom within 0.03 Å of its measured place."], "notes_on_the_results": {"notes": ["Relaxed Na₂WO₄: space group Fd-3m, 14 atoms in the primitive cell, 13.65 Å³ per atom, 5.10 g/cm³", "Neighbours: Na has 6 O at 2.39 Å [NaO₆ octahedron, angles 85 to 95°]. W has 4 O at 1.81 Å [WO₄ tetrahedron]. O has 1 W at 1.81 Å and 3 Na at 2.39 Å. The shortest Na–Na distance is 3.23 Å, Na–W 3.79 Å and W–W 3.96 Å.", "Formation energy: −2.333 eV per atom, from bcc Na (space group Im-3m), bcc W (space group Im-3m) and O₂ molecules.", "Magnetism: no moments survive from a start with parallel spins.", "Band gap (rVV10): 4.77 eV, direct, at Γ."]}, "run_times": {"this_calculation": ["VASP, rVV10 single point, 2 runs (14 atoms): 31 s (3×3×3 k-mesh, spin-polarised, light settings) and 43 s (5×5×5 k-mesh) on 16 vCPUs.", "The learned potential PET-OMat, finite-difference Hessian to precondition DFT's relaxation (14 atoms): 8 s on 4 vCPUs (AMD EPYC).", "VASP, rVV10 relaxation (14 atoms, 3×3×3 k-mesh, 3 steps): 86 s on 16 vCPUs (Intel Xeon).", "VASP, rVV10 single point with band energies (14 atoms, 4×4×4 k-mesh, bands at 34 k-points): 82 s on 16 vCPUs (Intel Xeon).", "Together these used 65 vCPU-minutes."]}}